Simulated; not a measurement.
{"formula": "Al2IrO6", "space_group": "P4_2/mnm", "property": "relaxed structure and formation energy", "method": {"name": "r²SCAN", "program": "Our DFT code, and our DFT code for spin–orbit coupling, in r²SCAN's locally collinear form", "known_error": "On oxides and halides in our tests, it missed measured formation enthalpies by 0.07 eV per atom and volumes by 1% on average. Its competing phases and elements may have used any of our builds. Put on one zero, their energies agreed within 0.13 meV per atom in nine of ten, but about one magnetic run in fifty ended in another state."}, "notes": ["A learned potential took the relaxation's first steps, and DFT finished it. No distortion of lower symmetry was looked for, except any that an order of spins or orbitals brings, so the crystal may be unstable against one.", "The values with spin–orbit coupling rest on a further run, with no atom moved and the spins started along c. All the others leave it out. In our tests on six compounds, our DFT code and VASP differed by 0.01 eV per atom on average in the coupling's effect on the formation energy.", "The hull is built from a list of measured and predicted phases of these elements, in the same method. Most of those were relaxed by a learned potential and then loosely by DFT, which in a few left the potential's cell as it was.", "In our tests the cohesive energies of 22 transition metals missed by 0.4 eV per atom on average, and a compound carries its elements' errors in proportion.", "A label such as O1 counts that element's sites, in the structure's order.", "The formation energy is relative to fcc Al, fcc Ir and O₂ molecules.", "Our list of phases has no other structure of this formula, so none was compared.", "Its two gaps alone don't show whether spin–orbit coupling has inverted the bands.", "Without a U, r²SCAN can turn an insulating oxide or halide with moments into a metal.", "The magnetic orders were compared without spin–orbit coupling, which is strong on Ir, and can change which is lowest.", "r²SCAN can give a metal moments that are too large, or that the real one lacks, and can choose the wrong order."], "caution": "Some of these results are doubtful; see the notes after them.", "structure": {"cell": {"a": 4.398, "c": 8.813}, "sites": [["Al", "4e", 0, 0, 0.332], ["Ir", "2a", 0, 0, 0], ["O", "4f", 0.3031, 0.3031, 0], ["O", "8j", 0.301, 0.301, 0.3299]], "relaxed_in": "r²SCAN", "before_relaxation": {"source": "a calculated one from the Alexandria database", "space_group": "P4_2/mnm", "cell": {"a": 4.45, "c": 8.89}, "sites": [["Al", "4e", 0, 0, 0.3329], ["Ir", "2a", 0, 0, 0], ["O", "4f", 0.3044, 0.3044, 0], ["O", "8j", 0.3014, 0.3014, 0.3291]]}}, "values": {"formation_energy_eV_per_atom": -2.132, "energy_above_hull_meV_per_atom": 42, "cohesive_energy_eV_per_atom": 5.62, "band_gap_eV": 0.0, "states_at_fermi_level_per_eV_per_atom": 0.13, "unenhanced_sommerfeld_coefficient_mJ_per_K2_per_mol_of_atoms": 0.3, "density_g_per_cm3": 6.67, "volume_Å3_per_atom": 9.47, "magnetic_order": "antiferromagnetic", "kind_of_order_is_decided_in_this_method": true, "net_moment_μB_per_formula_unit": 0.0, "formation_energy_with_spin_orbit_eV_per_atom": -2.149, "band_gap_with_spin_orbit_eV": 0.08, "dimensions_of_bonding": 3, "is_polar": false, "nearest_neighbours_Å": {"Al–O": 1.87, "Ir–O": 1.89}, "neighbours": {"Al": "6 O (2 at 1.87, 2 at 1.89 and 2 at 1.92 Å) [AlO₆ octahedron, angles 79 to 99°]", "Ir": "6 O (2 at 1.89 and 4 at 1.94 Å) [IrO₆ octahedron, angles 79 to 101°]", "O1": "1 Ir at 1.89 Å and 2 Al at 1.92 Å", "O2": "2 Al at 1.87 and 1.89 Å and 1 Ir at 1.94 Å"}, "shortest_distances_of_other_pairs_Å": {"Al–Ir": 2.93, "Al–Al": 2.96}, "lowest_mixture_of_other_formulas": [{"formula": "AlIrO4", "space_group": "I4_1md", "share_of_atoms": 0.667, "formation_energy_eV_per_atom": -1.879, "structure_is_from": "Alexandria"}, {"formula": "Al2O3", "space_group": "R-3c", "share_of_atoms": 0.278, "formation_energy_eV_per_atom": -3.308, "structure_is_from": "the Materials Project"}, {"formula": "O2", "space_group": "C2/m", "share_of_atoms": 0.056, "formation_energy_eV_per_atom": -0.028, "structure_is_from": "the Materials Project"}], "energy_above_that_mixture_meV_per_atom": 42}, "notes_on_the_results": {"notes": ["The states at the Fermi level are averaged over about 0.1 eV. Its bands overlap so little that this average may be what gives it most of them, so they and the Sommerfeld coefficient are only rough.", "Through its 6 O, Al shares edges with 1 Al and 1 Ir, and corners with 4 Al (Al–O–Al 132°) and 4 Ir. Through its 6 O, Ir shares edges with 2 Al, and corners with 8 Al.", "The relaxed crystal is itself among the listed phases, one from Alexandria.", "Any gap is under 0.05 eV, as the valence and conduction bands touch or nearly do.", "Spin–orbit coupling takes its largest spin moment from 0.33 to 0.23 μB.", "The run with the coupling has a gap of 0.08 eV, and the ground state has none without it, where one under 0.05 eV counts as none.", "With spin–orbit coupling, Ir's spin density can point many ways within each atom, and r²SCAN has no unique form for that. The run with it takes the locally collinear form, which follows the spin's direction at each point. The gap and Ir's spin can depend strongly on that choice, and on the code. The projected form, which is our DFT code's default and takes only the spin along one axis, tends to give narrower gaps, and the multicollinear form wider ones. None is known to be the most accurate. We haven't tested this form's energies or densities of states against another code."]}, "run_times": {"relaxation_and_ground_state": ["The learned potential PET-MAD, first guess at the structure, which DFT may not use (18 atoms): 15 s on 4 vCPUs (AMD EPYC).", "Our DFT code, r²SCAN single point, 4 runs (18 atoms): from 8 s (192 k-points, light settings) to 13 s (196 k-points, spin-polarised, light settings) on 4 vCPUs (AMD EPYC), summing to 43 s.", "Our DFT code, r²SCAN single point, 5 runs (spin-polarised): from 8 s (18 atoms, 512 k-points) to 25 s (36 atoms, 256 k-points) on 16 vCPUs (AMD EPYC), summing to 80 s.", "Our DFT code, r²SCAN relaxation, 2 runs (spin-polarised, 6 steps): 8 s (18 atoms, 216 k-points) and 23 s (36 atoms, 108 k-points) on 16 vCPUs (AMD EPYC).", "Our DFT code, r²SCAN single point (18 atoms, 192 k-points, spin-polarised, light settings): 12 s on 16 vCPUs (AMD EPYC).", "Our DFT code, r²SCAN single point with band energies, 3 runs (36 atoms, 256 k-points, spin-polarised): from 20 s (bands at 18 k-points) to 51 s (bands at 143 k-points) on 16 vCPUs (AMD EPYC), summing to 94 s.", "Our DFT code, r²SCAN single point with band energies (36 atoms, 64 k-points, bands at 13 k-points, with the density of states on a finer mesh, spin-polarised): 1.8 min on 16 vCPUs (Intel Xeon).", "Our DFT code, r²SCAN+SOC single point with band energies (36 atoms, 64 k-points, bands at 13 k-points, with a search for the band edges over many further k-points, with the density of states on a finer mesh): 7.6 min on 16 vCPUs (Intel Xeon).", "Together these used 3.5 vCPU-hours."]}}